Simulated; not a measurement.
{"material": "amorphous Hf₀.₇Tm₀.₃O₁.₈₅ on InGaAs₂", "family": "amorphous insulators on silicon, germanium and other cubic channels", "design": {"channel": "InGaAs2", "host": "Hf", "guest": "Tm", "share": 0.3, "nitrogen": 0}, "what": "one periodic stack of amorphous Hf₀.₇Tm₀.₃O₁.₈₅ and InGaAs₂(001), with two interfaces", "formula": "Ga24Hf33In24Tm14As40O99", "method": "A stack is periodic, with two abrupt interfaces on InGaAs₂(001), and has no native oxide, interlayer, hydrogen or fixed charge. Both of the channel's faces end in Ga and In. The insulator has just enough extra anions to take the electrons of the faces' cut bonds. The channel is an unstrained, ordered cell of eight atoms, and not a random alloy. The insulator was melted and quenched between the faces by the learned potential PET-MAD, with every mass set to 25 u, under restraints that keep the channel whole, its back bonds free of anions, the anions apart and the film unpolarised. Then r²SCAN relaxed it for up to about eight steps at one k-point, with the channel's inner planes held, and lined up the two sides by the potentials at their atoms. The insulator's edges are medians over 6 cells of the glass alone, which PET-MAD quenched and r²SCAN relaxed. They are from PBE0 with 1/ε∞ of exact exchange, in one snapshot of PET-MAD's zero-point and 300 K vibrations. The channel's edges are HSE06's at r²SCAN's lattice, with the valence edge raised as spin–orbit coupling raises r²SCAN's. The code is our DFT code, but for the channel's lattice and spin–orbit shift and the glass's ε∞, which are VASP's.", "check_against_measurements": {"summary": "This method failed its check, against internal photoemission from one group on 12 channels and photoemission from seven groups on silicon. Between channels, a change in the insulator's conduction edge over the channel's valence edge was 0.68 eV off (root mean square), where 0.5 was allowed and predicting no change gives 0.70. A change of insulator was 0.69 eV off for electrons, against 0.64, and 0.87 for holes, against 0.92. Without silica, both were about twice as far off as predicting no change. Against internal photoemission, the conduction edges of insulators other than silica lay 0.5 eV too low on silicon, on average, and 0.5 eV too high on germanium. Barriers for holes were 0.7 eV too high on average, and Al₂O₃'s and HfO₂'s on silicon 0.9 to 2.3 eV too high. Nine of the alloy channels weren't compared, SiGe among them. The channel's gap, which the barrier for electrons subtracts, is unchecked, as are the density, the permittivity and the bonds.", "properties": {}}, "known_limit": "Where our DFT code holds a lanthanide's 4f shell in the core, it uses pslibrary's PAW files with an added f projector. That projector was set by agreement with VASP, so a repeat in VASP isn't wholly independent.", "caveats": ["The potential feels no long-range field, and it sets where the ions near the interface end up, and so the interface's dipole. Melting eight pairs again in r²SCAN moved their mean barriers by up to 0.7 eV, and the standard errors leave that out.", "A stack has a gap if r²SCAN gives it over 0.3 eV at its one k-point. The others are averaged in, and the mean is unsound if they are the majority.", "The learned potential treated Tm as Lu. DFT has Tm with its 4f shell in the core, so the edges leave out any 4f levels.", "By our own rule, a cell is partly crystallised if its cations' strongest Bragg peak is over half a perfect crystal's. Glassy ones have 0.15 to 0.4 of it, and some lie between.", "The hybrid's gaps of these glasses can miss those of real films by about 2 eV either way. Silica's is 9.9 eV against a measured 8.9 (Afanas'ev and Stesmans, 2000)."], "against_photoemission": "This very pair wasn't compared. In the check's HfO₂ on InGaAs₂, the insulator's conduction edge over the channel's valence edge is within 0.1 eV of one group's measured value, and the barrier for holes is 0.55 eV above what follows from that group's gap of the insulator. This design may miss by another amount.", "this_stack": {"electron_barrier_ev": 3.113, "hole_barrier_ev": 2.459, "r2scan_gap_at_one_k_point_ev": 1.49}, "mean_of_all_stacks": {"electron_barrier_ev": 3.047, "hole_barrier_ev": 2.526, "percent_with_a_gap": 100.0}, "partly_crystallised": false, "strongest_bragg_peak_of_the_cations": 0.3, "mean_atom_of_the_channel_faces": {"bonds_to_insulator_anions": 2.062, "bonds_to_insulator_cations": 0.062, "bonds_along_the_face": 0.0, "share_with_under_four_bonds": 0.0}, "largest_force_left_ev_angstrom": 0.121, "quench_ps": 13.8, "structure_from_learned_potential": {"lattice_angstrom": [[11.782, 0.0, 0.0], [0.0, 11.782, 0.0], [0.0, 0.0, 31.146]], "sites_fractional": [["Ga", 0.9706, 0.9841, 0.4828], ["In", 0.2706, 0.2409, 0.4828], ["Ga", 0.9826, 0.4884, 0.4584], ["In", 0.2787, 0.7876, 0.4627], ["Ga", 0.4936, 0.9924, 0.4618], ["In", 0.7903, 0.2747, 0.48], ["Ga", 0.4723, 0.4927, 0.477], ["In", 0.7796, 0.7439, 0.4761], ["As", 0.1217, 0.3571, 0.4281], ["As", 0.3815, 0.1308, 0.4215], ["As", 0.1024, 0.8807, 0.429], ["As", 0.387, 0.6261, 0.4227], ["As", 0.6097, 0.3664, 0.435], ["As", 0.8851, 0.1234, 0.4302], ["As", 0.6259, 0.8618, 0.4275], ["As", 0.879, 0.6258, 0.4171], ["Ga", 0.0006, 0.244, 0.3791], ["In", 0.2426, 0.9994, 0.3786], ["Ga", 0.0035, 0.7543, 0.3768], ["In", 0.2473, 0.4964, 0.3792], ["Ga", 0.5034, 0.2536, 0.3787], ["In", 0.7501, 0.0002, 0.38], ["Ga", 0.5043, 0.7485, 0.3775], ["In", 0.7345, 0.4893, 0.3794], ["As", 0.1151, 0.125, 0.331], ["As", 0.385, 0.375, 0.331], ["As", 0.1151, 0.625, 0.331], ["As", 0.385, 0.875, 0.331], ["As", 0.6151, 0.125, 0.331], ["As", 0.885, 0.375, 0.331], ["As", 0.6151, 0.625, 0.331], ["As", 0.885, 0.875, 0.331], ["Ga", 0.0, 0.0, 0.2837], ["In", 0.25, 0.25, 0.2837], ["Ga", 0.0, 0.5, 0.2837], ["In", 0.25, 0.75, 0.2837], ["Ga", 0.5, 0.0, 0.2837], ["In", 0.75, 0.25, 0.2837], ["Ga", 0.5, 0.5, 0.2837], ["In", 0.75, 0.75, 0.2837], ["As", 0.1151, 0.375, 0.2364], ["As", 0.385, 0.125, 0.2364], ["As", 0.1151, 0.875, 0.2364], ["As", 0.385, 0.625, 0.2364], ["As", 0.6151, 0.375, 0.2364], ["As", 0.885, 0.125, 0.2364], ["As", 0.6151, 0.875, 0.2364], ["As", 0.885, 0.625, 0.2364], ["Ga", 0.0, 0.25, 0.1891], ["In", 0.25, 0.0, 0.1891], ["Ga", 0.0, 0.75, 0.1891], ["In", 0.25, 0.5, 0.1891], ["Ga", 0.5, 0.25, 0.1891], ["In", 0.75, 0.0, 0.1891], ["Ga", 0.5, 0.75, 0.1891], ["In", 0.75, 0.5, 0.1891], ["As", 0.1151, 0.125, 0.1419], ["As", 0.385, 0.375, 0.1419], ["As", 0.1151, 0.625, 0.1419], ["As", 0.385, 0.875, 0.1419], ["As", 0.6151, 0.125, 0.1419], ["As", 0.885, 0.375, 0.1419], ["As", 0.6151, 0.625, 0.1419], ["As", 0.885, 0.875, 0.1419], ["Ga", 0.0008, 0.0034, 0.0958], ["In", 0.2519, 0.2478, 0.0941], ["Ga", 0.9992, 0.4981, 0.0958], ["In", 0.2537, 0.7501, 0.0942], ["Ga", 0.4984, 0.0032, 0.0931], ["In", 0.7469, 0.2511, 0.0936], ["Ga", 0.505, 0.5043, 0.0941], ["In", 0.7527, 0.7413, 0.094], ["As", 0.1092, 0.3722, 0.049], ["As", 0.3859, 0.1339, 0.0426], ["As", 0.1219, 0.8859, 0.0489], ["As", 0.398, 0.6372, 0.0454], ["As", 0.6153, 0.3803, 0.0449], ["As", 0.8925, 0.1304, 0.0478], ["As", 0.6155, 0.8711, 0.05], ["As", 0.8864, 0.6114, 0.0447], ["Ga", 0.0073, 0.2472, 0.9967], ["In", 0.2406, 0.0167, 0.9959], ["Ga", 0.9948, 0.7628, 0.0097], ["In", 0.2567, 0.4989, 0.0128], ["Ga", 0.4718, 0.2869, 0.9968], ["In", 0.7718, 0.9805, 0.0099], ["Ga", 0.4865, 0.7898, 0.9965], ["In", 0.7766, 0.4632, 0.9932], ["O", 0.0473, 0.9028, 0.6109], ["Hf", 0.0609, 0.7477, 0.6382], ["Hf", 0.0461, 0.7987, 0.8102], ["O", 0.262, 0.1505, 0.7923], ["Hf", 0.613, 0.6576, 0.5661], ["Hf", 0.2786, 0.4164, 0.917], ["Hf", 0.3019, 0.6888, 0.6912], ["O", 0.1128, 0.6706, 0.6937], ["O", 0.6679, 0.7929, 0.6871], ["O", 0.3132, 0.1256, 0.7051], ["O", 0.0932, 0.1592, 0.855], ["O", 0.4339, 0.3054, 0.754], ["Tm", 0.3883, 0.0088, 0.5501], ["O", 0.5339, 0.0376, 0.5968], ["O", 0.0282, 0.0377, 0.5324], ["O", 0.0987, 0.4244, 0.5595], ["Hf", 0.3094, 0.7365, 0.5734], ["O", 0.8111, 0.5851, 0.819], ["Tm", 0.4484, 0.6568, 0.8862], ["O", 0.0352, 0.7839, 0.8757], ["O", 0.3163, 0.2573, 0.8885], ["Tm", 0.9235, 0.095, 0.8554], ["Hf", 0.5899, 0.3965, 0.9056], ["Hf", 0.1417, 0.032, 0.5798], ["O", 0.4114, 0.9429, 0.7767], ["O", 0.1832, 0.8824, 0.7864], ["Hf", 0.3376, 0.7773, 0.7942], ["Hf", 0.5406, 0.9649, 0.8211], ["Hf", 0.2574, 0.0068, 0.7469], ["Tm", 0.927, 0.5205, 0.5531], ["O", 0.5358, 0.322, 0.8518], ["O", 0.3831, 0.904, 0.9819], ["O", 0.9035, 0.3391, 0.9642], ["O", 0.0478, 0.4485, 0.6599], ["O", 0.6914, 0.5182, 0.9379], ["O", 0.5272, 0.0794, 0.509], ["Hf", 0.8088, 0.9517, 0.7819], ["O", 0.8977, 0.805, 0.7687], ["O", 0.7888, 0.2008, 0.5406], ["O", 0.3386, 0.3621, 0.9773], ["O", 0.2149, 0.715, 0.8354], ["O", 0.9779, 0.6774, 0.5906], ["Hf", 0.9482, 0.3835, 0.9006], ["Tm", 0.1907, 0.4286, 0.6177], ["O", 0.0488, 0.7381, 0.9542], ["O", 0.871, 0.8755, 0.507], ["O", 0.3221, 0.8382, 0.7212], ["O", 0.399, 0.5964, 0.8201], ["O", 0.4994, 0.2852, 0.67], ["Hf", 0.3542, 0.3689, 0.6979], ["O", 0.8215, 0.0042, 0.619], ["O", 0.2113, 0.5529, 0.9522], ["O", 0.2913, 0.0576, 0.612], ["Tm", 0.6551, 0.934, 0.6343], ["Tm", 0.4235, 0.1141, 0.6504], ["Hf", 0.1135, 0.5082, 0.7156], ["O", 0.1979, 0.5261, 0.8752], ["O", 0.3317, 0.4191, 0.4967], ["O", 0.2697, 0.513, 0.6757], ["O", 0.4922, 0.7287, 0.7684], ["O", 0.2444, 0.8897, 0.5606], ["O", 0.5102, 0.7714, 0.9376], ["O", 0.8874, 0.2669, 0.6784], ["Hf", 0.4033, 0.2536, 0.8156], ["Hf", 0.8595, 0.2034, 0.7387], ["Hf", 0.8669, 0.4436, 0.666], ["O", 0.5987, 0.5423, 0.6143], ["Tm", 0.7034, 0.2702, 0.8203], ["O", 0.5244, 0.9988, 0.8892], ["O", 0.6395, 0.915, 0.7658], ["O", 0.2605, 0.6194, 0.7524], ["O", 0.7652, 0.3985, 0.8752], ["Hf", 0.5252, 0.8501, 0.7207], ["O", 0.1076, 0.1466, 0.9684], ["O", 0.8521, 0.0298, 0.7239], ["O", 0.6936, 0.2257, 0.6198], ["O", 0.8794, 0.421, 0.4962], ["O", 0.2005, 0.342, 0.7234], ["O", 0.2946, 0.7597, 0.9134], ["O", 0.47, 0.7073, 0.6785], ["Tm", 0.8681, 0.8341, 0.5742], ["O", 0.8358, 0.3503, 0.7747], ["O", 0.7087, 0.9543, 0.8408], ["O", 0.3872, 0.904, 0.4906], ["O", 0.9904, 0.3548, 0.8382], ["O", 0.6077, 0.6046, 0.8571], ["O", 0.2697, 0.5602, 0.5809], ["O", 0.2663, 0.0211, 0.9245], ["Hf", 0.5949, 0.3469, 0.7292], ["O", 0.2578, 0.6816, 0.5152], ["Hf", 0.6942, 0.0366, 0.9017], ["O", 0.6125, 0.4262, 0.7849], ["O", 0.1138, 0.3334, 0.9184], ["O", 0.7912, 0.5991, 0.6621], ["Hf", 0.2172, 0.5469, 0.8111], ["O", 0.2793, 0.2928, 0.6456], ["O", 0.6764, 0.6177, 0.7408], ["O", 0.8625, 0.4042, 0.6036], ["O", 0.9343, 0.5277, 0.7268], ["O", 0.8815, 0.8549, 0.9849], ["O", 0.5248, 0.1292, 0.8138], ["O", 0.0975, 0.4422, 0.7775], ["Hf", 0.927, 0.4855, 0.7934], ["O", 0.4724, 0.7551, 0.5739], ["Tm", 0.1478, 0.1895, 0.6845], ["O", 0.5204, 0.3051, 0.573], ["O", 0.1184, 0.0163, 0.7075], ["Tm", 0.8349, 0.7053, 0.7165], ["O", 0.9399, 0.5441, 0.9014], ["O", 0.0523, 0.5753, 0.5007], ["O", 0.6959, 0.8038, 0.5907], ["O", 0.6742, 0.0366, 0.9623], ["Tm", 0.8673, 0.205, 0.6043], ["O", 0.7597, 0.1763, 0.8784], ["O", 0.7784, 0.657, 0.5366], ["O", 0.4293, 0.8319, 0.8491], ["Hf", 0.3973, 0.9028, 0.9165], ["O", 0.8692, 0.9892, 0.9082], ["O", 0.0434, 0.6269, 0.8013], ["O", 0.0336, 0.2078, 0.7519], ["O", 0.2722, 0.3738, 0.8157], ["O", 0.9303, 0.8094, 0.6719], ["O", 0.255, 0.1318, 0.534], ["O", 0.4388, 0.4848, 0.909], ["Hf", 0.6145, 0.6038, 0.6798], ["Hf", 0.13, 0.2723, 0.7983], ["Hf", 0.9169, 0.8307, 0.9207], ["Hf", 0.1839, 0.1693, 0.9082], ["Tm", 0.9596, 0.9882, 0.6685], ["O", 0.0464, 0.1328, 0.6255], ["O", 0.5626, 0.2852, 0.9491], ["Tm", 0.6173, 0.1628, 0.5574], ["O", 0.7891, 0.7437, 0.9032], ["O", 0.8284, 0.1259, 0.7995], ["O", 0.5479, 0.5714, 0.518], ["O", 0.2398, 0.7467, 0.6336], ["O", 0.5191, 0.9805, 0.6808], ["O", 0.6936, 0.4149, 0.6811], ["O", 0.4918, 0.4889, 0.7042], ["Hf", 0.7736, 0.587, 0.8814], ["Hf", 0.204, 0.5191, 0.5226], ["Hf", 0.5735, 0.5884, 0.7936], ["O", 0.683, 0.2148, 0.7448], ["Hf", 0.5961, 0.3594, 0.6235], ["Hf", 0.1545, 0.6755, 0.9063], ["O", 0.9515, 0.9456, 0.8228]]}, "structure_after_r2scan": {"lattice_angstrom": [[11.782, 0.0, 0.0], [0.0, 11.782, 0.0], [0.0, 0.0, 31.146]], "sites_fractional": [["Ga", 0.9705, 0.9757, 0.4802], ["In", 0.2699, 0.2411, 0.4819], ["Ga", 0.9906, 0.4853, 0.4581], ["In", 0.2805, 0.7861, 0.4645], ["Ga", 0.4965, 0.9931, 0.4613], ["In", 0.7921, 0.2751, 0.4795], ["Ga", 0.4693, 0.4963, 0.4757], ["In", 0.778, 0.731, 0.4754], ["As", 0.1242, 0.3525, 0.4268], ["As", 0.3832, 0.1309, 0.4213], ["As", 0.1053, 0.8768, 0.4286], ["As", 0.3857, 0.6276, 0.4214], ["As", 0.6098, 0.3664, 0.4354], ["As", 0.8869, 0.123, 0.4297], ["As", 0.6272, 0.8579, 0.4282], ["As", 0.8838, 0.6205, 0.4165], ["Ga", 0.9993, 0.2428, 0.3786], ["In", 0.2432, 0.9994, 0.379], ["Ga", 0.0031, 0.7529, 0.3767], ["In", 0.2467, 0.4958, 0.3791], ["Ga", 0.5039, 0.2541, 0.3787], ["In", 0.7498, 0.9986, 0.3807], ["Ga", 0.5049, 0.7499, 0.3773], ["In", 0.7347, 0.4885, 0.3797], ["As", 0.1151, 0.125, 0.331], ["As", 0.385, 0.375, 0.331], ["As", 0.1151, 0.625, 0.331], ["As", 0.385, 0.875, 0.331], ["As", 0.6151, 0.125, 0.331], ["As", 0.885, 0.375, 0.331], ["As", 0.6151, 0.625, 0.331], ["As", 0.885, 0.875, 0.331], ["Ga", 0.0, 0.0, 0.2837], ["In", 0.25, 0.25, 0.2837], ["Ga", 0.0, 0.5, 0.2837], ["In", 0.25, 0.75, 0.2837], ["Ga", 0.5, 0.0, 0.2837], ["In", 0.75, 0.25, 0.2837], ["Ga", 0.5, 0.5, 0.2837], ["In", 0.75, 0.75, 0.2837], ["As", 0.1151, 0.375, 0.2364], ["As", 0.385, 0.125, 0.2364], ["As", 0.1151, 0.875, 0.2364], ["As", 0.385, 0.625, 0.2364], ["As", 0.6151, 0.375, 0.2364], ["As", 0.885, 0.125, 0.2364], ["As", 0.6151, 0.875, 0.2364], ["As", 0.885, 0.625, 0.2364], ["Ga", 0.0, 0.25, 0.1891], ["In", 0.25, 0.0, 0.1891], ["Ga", 0.0, 0.75, 0.1891], ["In", 0.25, 0.5, 0.1891], ["Ga", 0.5, 0.25, 0.1891], ["In", 0.75, 0.0, 0.1891], ["Ga", 0.5, 0.75, 0.1891], ["In", 0.75, 0.5, 0.1891], ["As", 0.1151, 0.125, 0.1419], ["As", 0.385, 0.375, 0.1419], ["As", 0.1151, 0.625, 0.1419], ["As", 0.385, 0.875, 0.1419], ["As", 0.6151, 0.125, 0.1419], ["As", 0.885, 0.375, 0.1419], ["As", 0.6151, 0.625, 0.1419], ["As", 0.885, 0.875, 0.1419], ["Ga", 0.9995, 0.0042, 0.0956], ["In", 0.2503, 0.2493, 0.0937], ["Ga", 0.9967, 0.5004, 0.0957], ["In", 0.253, 0.7509, 0.0939], ["Ga", 0.4966, 0.0044, 0.0929], ["In", 0.7457, 0.2522, 0.0938], ["Ga", 0.5035, 0.5054, 0.0939], ["In", 0.7506, 0.7429, 0.0936], ["As", 0.1063, 0.3742, 0.0494], ["As", 0.3833, 0.1342, 0.042], ["As", 0.1196, 0.8864, 0.0488], ["As", 0.3988, 0.6396, 0.0447], ["As", 0.6093, 0.3775, 0.0452], ["As", 0.8914, 0.1327, 0.0479], ["As", 0.6108, 0.8714, 0.0495], ["As", 0.8821, 0.6114, 0.0445], ["Ga", 0.0064, 0.2502, 0.9967], ["In", 0.2366, 0.0172, 0.9956], ["Ga", 0.988, 0.7661, 0.0106], ["In", 0.2525, 0.5034, 0.0132], ["Ga", 0.4617, 0.29, 0.9955], ["In", 0.765, 0.9862, 0.0102], ["Ga", 0.4827, 0.7934, 0.9942], ["In", 0.772, 0.4577, 0.9949], ["O", 0.0526, 0.9056, 0.6115], ["Hf", 0.0687, 0.7454, 0.6345], ["Hf", 0.0393, 0.8, 0.8099], ["O", 0.2555, 0.1532, 0.7954], ["Hf", 0.6223, 0.6538, 0.5633], ["Hf", 0.2653, 0.4204, 0.9171], ["Hf", 0.302, 0.6663, 0.689], ["O", 0.1118, 0.6356, 0.681], ["O", 0.6701, 0.7751, 0.6815], ["O", 0.3099, 0.1338, 0.7072], ["O", 0.0885, 0.1593, 0.8557], ["O", 0.4357, 0.3101, 0.7573], ["Tm", 0.3881, 0.0077, 0.5491], ["O", 0.5356, 0.0371, 0.5964], ["O", 0.0113, 0.0088, 0.5357], ["O", 0.1039, 0.4256, 0.5603], ["Hf", 0.3205, 0.7363, 0.5752], ["O", 0.787, 0.5867, 0.8179], ["Tm", 0.4389, 0.659, 0.8839], ["O", 0.024, 0.7881, 0.8761], ["O", 0.3111, 0.2592, 0.8894], ["Tm", 0.9182, 0.0936, 0.8543], ["Hf", 0.5784, 0.4075, 0.9048], ["Hf", 0.143, 0.0321, 0.5792], ["O", 0.3978, 0.9468, 0.7748], ["O", 0.1761, 0.8817, 0.7813], ["Hf", 0.3335, 0.7759, 0.7942], ["Hf", 0.5323, 0.9648, 0.8181], ["Hf", 0.2491, 0.0242, 0.7522], ["Tm", 0.9294, 0.5209, 0.5522], ["O", 0.5335, 0.3249, 0.8516], ["O", 0.3785, 0.9061, 0.9809], ["O", 0.898, 0.3394, 0.9648], ["O", 0.056, 0.4037, 0.6659], ["O", 0.6897, 0.5174, 0.9397], ["O", 0.5257, 0.0828, 0.5083], ["Hf", 0.801, 0.9471, 0.7805], ["O", 0.8862, 0.7992, 0.7682], ["O", 0.7857, 0.1988, 0.5391], ["O", 0.3283, 0.365, 0.9772], ["O", 0.1958, 0.7237, 0.8331], ["O", 0.9838, 0.6869, 0.5856], ["Hf", 0.9369, 0.3828, 0.9007], ["Tm", 0.1916, 0.4249, 0.6195], ["O", 0.0413, 0.7416, 0.9551], ["O", 0.8684, 0.8664, 0.5009], ["O", 0.342, 0.796, 0.7265], ["O", 0.3699, 0.6109, 0.8216], ["O", 0.5021, 0.2525, 0.6739], ["Hf", 0.3532, 0.3383, 0.6988], ["O", 0.8211, 0.0003, 0.6172], ["O", 0.2028, 0.5564, 0.953], ["O", 0.2927, 0.0528, 0.6095], ["Tm", 0.6519, 0.9161, 0.6287], ["Tm", 0.4213, 0.0927, 0.653], ["Hf", 0.1177, 0.4907, 0.7181], ["O", 0.1806, 0.5303, 0.8763], ["O", 0.3308, 0.4187, 0.496], ["O", 0.278, 0.4909, 0.6788], ["O", 0.5139, 0.727, 0.7778], ["O", 0.2482, 0.884, 0.5597], ["O", 0.5043, 0.7747, 0.9354], ["O", 0.8888, 0.2477, 0.6777], ["Hf", 0.3991, 0.2598, 0.8186], ["Hf", 0.8527, 0.1972, 0.7393], ["Hf", 0.8741, 0.4303, 0.6657], ["O", 0.6107, 0.5364, 0.6108], ["Tm", 0.6982, 0.268, 0.8211], ["O", 0.5173, 0.0015, 0.8872], ["O", 0.6333, 0.9168, 0.7622], ["O", 0.2363, 0.603, 0.7495], ["O", 0.7622, 0.3991, 0.8751], ["Hf", 0.5273, 0.8253, 0.7197], ["O", 0.1051, 0.1481, 0.9692], ["O", 0.8498, 0.0251, 0.7238], ["O", 0.6931, 0.2395, 0.6174], ["O", 0.8899, 0.4145, 0.4957], ["O", 0.2016, 0.3319, 0.7301], ["O", 0.2867, 0.7619, 0.9116], ["O", 0.4744, 0.6776, 0.6808], ["Tm", 0.8895, 0.8635, 0.57], ["O", 0.8274, 0.3493, 0.7739], ["O", 0.7004, 0.9501, 0.8391], ["O", 0.3909, 0.9035, 0.4896], ["O", 0.9788, 0.3511, 0.8388], ["O", 0.5996, 0.5871, 0.8622], ["O", 0.2699, 0.5645, 0.5842], ["O", 0.2604, 0.0221, 0.9241], ["Hf", 0.5958, 0.344, 0.7293], ["O", 0.2739, 0.6784, 0.5165], ["Hf", 0.6865, 0.0337, 0.9], ["O", 0.6102, 0.4312, 0.7839], ["O", 0.1049, 0.333, 0.9185], ["O", 0.8068, 0.588, 0.6582], ["Hf", 0.2051, 0.5516, 0.8127], ["O", 0.2693, 0.2808, 0.6462], ["O", 0.6894, 0.6083, 0.736], ["O", 0.8825, 0.3976, 0.6035], ["O", 0.9361, 0.5217, 0.727], ["O", 0.8756, 0.8593, 0.9861], ["O", 0.5153, 0.1301, 0.8137], ["O", 0.0857, 0.4408, 0.7803], ["Hf", 0.9176, 0.4839, 0.7938], ["O", 0.4841, 0.7584, 0.5782], ["Tm", 0.126, 0.2013, 0.6848], ["O", 0.502, 0.304, 0.5779], ["O", 0.1131, 0.0279, 0.7079], ["Tm", 0.8474, 0.6964, 0.7125], ["O", 0.9323, 0.5446, 0.9008], ["O", 0.0604, 0.5739, 0.4999], ["O", 0.7143, 0.802, 0.5817], ["O", 0.6682, 0.0327, 0.9607], ["Tm", 0.8661, 0.2026, 0.6028], ["O", 0.7541, 0.1738, 0.878], ["O", 0.7754, 0.6283, 0.5312], ["O", 0.4199, 0.8384, 0.8484], ["Hf", 0.391, 0.9053, 0.9148], ["O", 0.863, 0.9871, 0.9066], ["O", 0.024, 0.6264, 0.8043], ["O", 0.0242, 0.2105, 0.7546], ["O", 0.2642, 0.3773, 0.8187], ["O", 0.9468, 0.8064, 0.6727], ["O", 0.2437, 0.1237, 0.5307], ["O", 0.425, 0.4882, 0.9084], ["Hf", 0.6266, 0.5907, 0.6748], ["Hf", 0.1228, 0.2755, 0.8004], ["Hf", 0.9083, 0.8317, 0.9221], ["Hf", 0.1792, 0.1707, 0.9085], ["Tm", 0.961, 0.9864, 0.6688], ["O", 0.0455, 0.1312, 0.6227], ["O", 0.5517, 0.2955, 0.9481], ["Tm", 0.611, 0.1712, 0.558], ["O", 0.7794, 0.745, 0.9044], ["O", 0.8186, 0.1225, 0.7991], ["O", 0.5385, 0.5782, 0.5171], ["O", 0.2495, 0.7531, 0.6356], ["O", 0.5106, 0.9486, 0.6774], ["O", 0.7042, 0.4074, 0.682], ["O", 0.5014, 0.4561, 0.6868], ["Hf", 0.7666, 0.5875, 0.8852], ["Hf", 0.2097, 0.5204, 0.5245], ["Hf", 0.6191, 0.5936, 0.7947], ["O", 0.6774, 0.2097, 0.7451], ["Hf", 0.5793, 0.3572, 0.6282], ["Hf", 0.1446, 0.6809, 0.9069], ["O", 0.9482, 0.9469, 0.82]]}, "definitions": "The barrier for holes is the channel's valence edge less the insulator's, and that for electrons is the insulator's conduction edge less the channel's. By our own rule, the glass's valence edge passes over one filled level for every 20 anions, which in oxides usually puts it 0.2 to 0.7 eV under the highest, and with nitrogen can put it further. Its conduction edge passes over up to as many empty levels that are spread over fewer than ten atoms.", "run_times": ["r²SCAN and HSE06 on the channel's crystal in our DFT code (8 atoms): 279 s on 16 vCPUs (AMD EPYC).", "melt, quench and vibrations of the glass with PET-MAD, 6 runs (97 atoms): 1,733 to 1,949 s each on 4 vCPUs (AMD EPYC).", "r²SCAN relaxation of the glass in our DFT code, 6 runs (97 atoms): 218 to 363 s each on 16 vCPUs (Intel Xeon).", "levels of the glass in our DFT code, once with HSE06 and twice with dielectric-dependent PBE0, 6 runs (97 atoms): 447 to 944 s each on 16 vCPUs (AMD EPYC, Intel Xeon).", "melt and quench of the insulator on the channel with PET-MAD, 10 runs (234 atoms): 416 to 1,401 s each on 16 vCPUs (AMD EPYC, Intel Xeon).", "r²SCAN relaxation of the stack in our DFT code, 10 runs (234 atoms): 412 to 1,398 s each on 16 vCPUs (Intel Xeon)."]}